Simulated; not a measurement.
{"formula": "VCrIr2", "space_group": "P4/mmm", "property": "relaxed structure and formation energy", "method": {"name": "r²SCAN", "program": "dft", "known_error": "On magnetic metals in our tests, it missed measured formation enthalpies by 0.08 eV per atom and volumes by 2% on average. Its competing phases and elements may have used any of our builds. Put on one zero, their energies agreed within 0.13 meV per atom in nine of ten, but about one magnetic run in fifty ended in another state."}, "notes": ["A learned potential took the relaxation's first steps, and DFT finished it. No distortion of lower symmetry was looked for, except any that an order of spins or orbitals brings, so the crystal may be unstable against one.", "The values with spin–orbit coupling rest on a further run, with no atom moved and the spins started along c. All the others leave it out.", "The hull is built from a list of measured and predicted phases of these elements, in the same method. Most of those were relaxed by a learned potential and then loosely by DFT, which in a few left the potential's cell as it was.", "In our tests the cohesive energies of 22 transition metals missed by 0.4 eV per atom on average, and a compound carries its elements' errors in proportion.", "The states at the Fermi level are averaged over about 0.1 eV.", "The formation energy is relative to bcc V, antiferromagnetic bcc Cr and fcc Ir.", "Our list of phases has no other structure of this formula, so none was compared.", "r²SCAN puts the magnetic metals Cr, Fe and Co too low in energy beside many of their compounds, so one that has been made can seem unstable, most of all where that element is among its competing phases. In our tests, the formation energies of CoSb, Co₂P, Zr₂Co, HfCo₂, FeGe, FeSi and Cr₃Si lay about 0.1 to 0.2 eV per atom above measured ones, but those of Pt's alloys with Cr or Fe (CrPt₃, FePt, FePt₃ and Fe₃Pt) lay about as far below.", "r²SCAN can give a metal moments that are too large, or that the real one lacks, and can choose the wrong order."], "structure": {"cell": {"a": 3.884, "c": 3.609}, "sites": [["V", "1a", 0, 0, 0], ["Cr", "1c", 0.5, 0.5, 0], ["Ir", "2e", 0, 0.5, 0.5]], "relaxed_in": "r²SCAN", "before_relaxation": {"source": "a calculated one from the Alexandria database", "space_group": "P4/mmm", "cell": {"a": 3.844, "c": 3.691}, "sites": [["V", "1a", 0, 0, 0], ["Cr", "1c", 0.5, 0.5, 0], ["Ir", "2e", 0, 0.5, 0.5]]}}, "values": {"formation_energy_eV_per_atom": -0.41, "energy_above_hull_meV_per_atom": 18, "cohesive_energy_eV_per_atom": 6.01, "band_gap_eV": 0.0, "states_at_fermi_level_per_eV_per_atom": 0.62, "unenhanced_sommerfeld_coefficient_mJ_per_K2_per_mol_of_atoms": 1.45, "density_g_per_cm3": 14.86, "volume_Å3_per_atom": 13.61, "magnetic_order": "antiferromagnetic", "kind_of_order_is_decided_in_this_method": true, "net_moment_μB_per_formula_unit": 0.0, "formation_energy_with_spin_orbit_eV_per_atom": -0.41, "band_gap_with_spin_orbit_eV": 0.0, "states_at_fermi_level_with_spin_orbit_per_eV_per_atom": 0.66, "dimensions_of_bonding": 3, "is_polar": false, "nearest_neighbours_Å": {"Cr–Ir": 2.65, "V–Ir": 2.65}, "neighbours": {"V": "8 Ir at 2.65 Å and 4 Cr at 2.75 Å [cuboctahedron]", "Cr": "8 Ir at 2.65 Å and 4 V at 2.75 Å [cuboctahedron]", "Ir": "4 V at 2.65 Å, 4 Cr at 2.65 Å and 4 Ir at 2.75 Å [cuboctahedron]"}, "shortest_distances_of_other_pairs_Å": {"V–V": 3.61, "Cr–Cr": 3.61}, "lowest_mixture_of_other_formulas": [{"formula": "VIr3", "space_group": "P6_3/mmc", "share_of_atoms": 0.5, "formation_energy_eV_per_atom": -0.554, "structure_is_from": "the Materials Project"}, {"formula": "VIr", "space_group": "Cmmm", "share_of_atoms": 0.25, "formation_energy_eV_per_atom": -0.605, "structure_is_from": "the Materials Project"}, {"formula": "Cr", "share_of_atoms": 0.25}], "energy_above_that_mixture_meV_per_atom": 18}, "notes_on_the_results": {"notes": ["The VIr₃ in the mixture lies 19 meV per atom below a measured form, which is in space group Pm-3m (COD 1538096)."]}, "run_times": {"relaxation_and_ground_state": ["The learned potential PET-OMat, first guess at the structure, which DFT may not use (4 atoms): 6 s on 4 vCPUs (AMD EPYC).", "r²SCAN single point, 2 runs (4 atoms, spin-polarised): 10 s (150 k-points) and 23 s (784 k-points, light settings) on 4 vCPUs (AMD EPYC).", "r²SCAN relaxation (4 atoms, 686 k-points, spin-polarised, 6 steps): 18 s on 4 vCPUs (AMD EPYC).", "r²SCAN relaxation, 4 runs (spin-polarised): from 13 s (8 atoms, 384 k-points, 6 steps) to 20 s (4 atoms, 3,744 k-points, 5 steps) on 16 vCPUs (AMD EPYC), summing to 70 s.", "r²SCAN single point, 11 runs: from 4 s (4 atoms, 784 k-points, light settings) to 28 s (8 atoms, 810 k-points, spin-polarised) on 4 vCPUs (AMD EPYC), summing to 2.8 min.", "r²SCAN single point with band energies (8 atoms, 10×10×10 k-mesh, bands at 194 k-points, spin-polarised): 19 s on 16 vCPUs (AMD EPYC).", "r²SCAN single point with density of states (8 atoms, 6×6×6 k-mesh, 12×12×12 k-mesh for the density of states, spin-polarised): 9 s on 16 vCPUs (AMD EPYC).", "r²SCAN+SOC single point with density of states (8 atoms, 6×6×6 k-mesh, 12×12×12 k-mesh for the density of states): 26 s on 16 vCPUs (AMD EPYC).", "Together these used 48 vCPU-minutes."]}}